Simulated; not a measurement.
{"formula": "C10H18N2O8Zn", "space_group": "P2_1/c", "property": "point defect", "of": {"defect": "H vacancy", "site": ["H", "4e", 0.5286, 0.1601, 0.4082]}, "method": {"name": "DD-RSH-CAM supercell at one k-point, with the atoms held where r²SCAN+rVV10 left them after a search in PBEsol, and corrected for its size", "program": "VASP 6.6.1, with our DFT code for the band gap and the permittivities, and pydefect 0.10.1 for the correction"}, "notes": ["The exact exchange is cut off at 7.0 Å, the radius of a sphere of the supercell's volume, but the nearest images lie only 8.7 Å apart. A bond's or an ion's electrons spread over an Å or two, so they partly exchange with their own copies, which lowers the valence band, and can put a level in DD-RSH-CAM too high in the gap by perhaps 0.2 eV.", "The remaining notes are on the crystal's structure and ground state.", "The gap in r²SCAN+rVV10 is typically 20 to 30% too narrow, by our tests."], "caution": "Some of these results are doubtful; see the notes after them.", "structure": {"cell": {"a": 8.327, "b": 11.795, "c": 7.905, "beta": 114.98}, "sites": [["N", "4e", 0.4272, 0.2171, 0.0264], ["H", "4e", 0.1146, 0.7065, 0.5533], ["H", "4e", 0.1226, 0.6594, 0.745], ["H", "4e", 0.162, 0.2411, 0.9423], ["H", "4e", 0.3265, 0.1233, 0.4184], ["H", "4e", 0.3104, 0.6843, 0.2906], ["H", "4e", 0.374, 0.6289, 0.5176], ["H", "4e", 0.4514, 0.563, 0.364], ["H", "4e", 0.4686, 0.6216, 0.8747], ["H", "4e", 0.5286, 0.1601, 0.4082], ["Zn", "2a", 0, 0, 0], ["C", "4e", 0.0077, 0.0352, 0.3829], ["C", "4e", 0.0345, 0.5785, 0.9665], ["C", "4e", 0.2677, 0.1774, -0.0042], ["C", "4e", 0.418, 0.6437, 0.4075], ["C", "4e", 0.4541, 0.1646, 0.4932], ["O", "4e", 0.0183, 0.0802, 0.2449], ["O", "4e", 0.0773, 0.6731, 0.9265], ["O", "4e", 0.1451, 0.6391, 0.6349], ["O", "4e", 0.239, 0.0771, 0.0234]], "relaxed_in": "r²SCAN+rVV10", "starting_structure": "a measured one from the Crystallography Open Database"}, "values": {"stable_charges": null, "transition_levels": null}, "ground_state": {"method": "r²SCAN+rVV10", "program": "our DFT code", "energy_above_hull_meV_per_atom": 180, "magnetic_order": "none"}, "notes_on_the_results": {"notes": ["Charges from +3 to −1 were calculated, in a supercell of 156 atoms whose images lie 8.7 Å apart. There, at one mean-value k-point, away from Γ, VASP relaxed eleven defect structures with PBEsol, and then, with r²SCAN+rVV10, the best at each charge that the defect held. A relaxation stops, often at its first step in the second functional, once it is predicted to gain under 4 meV more in the first or 8 meV in the second, and that gain is counted. One that runs out of steps may have up to 50 meV left. The size correction (after Kumagai and Oba) uses a static permittivity of 3.4 to 5.0 by axis. Of three sites it is on the one that is lowest at a charge of +1, by 0.39 and 1.24 eV in PBEsol. Its other charges were started only there, and on another site its levels may differ. Of the nine sites that H has, only three were calculated.", "VASP then ran DD-RSH-CAM on three of the defect's structures and on the perfect cell, with the atoms held. Those are the states that were stable in r²SCAN or might become so, and the hybrid hasn't tested any other charge. The valence-band top is the perfect cell's highest level, moved by r²SCAN's step from its k-point to the true top, and the gap of 6.9 eV is DD-RSH-CAM's by our DFT code. DD-RSH-CAM's share of exact exchange falls from 100% at short range to 39% at long range, which is the inverse of the crystal's electronic permittivity, and is half way between at 0.4 Å.", "Its levels in DD-RSH-CAM aren't settled, since the exact exchange reaches too far for a supercell of this shape.", "Counting from the valence-band top, the study from r²SCAN+rVV10's energies, in HSE06's gap of 4.6 eV, has (+1/0) at 0.66 eV; (0/−1) at 3.87 eV. That puts (+1/0) 3.94 eV and (0/−1) 0.73 eV below HSE06's conduction-band bottom.", "These further numbers aren't settled. By DD-RSH-CAM's own states, at +1, 0 and −1, (+1/0) lies 2.05 eV above the valence-band top, and (0/−1) lies 1.42 eV below the conduction-band bottom.", "The remaining notes are on the crystal's structure and ground state.", "The crystal's relaxation moved far from the starting structure.", "Its volume ends 5% smaller than in the measured structure from which it began. The calculation leaves out thermal and zero-point expansion."], "on_the_method": {"known_error": "This sort of defect wasn't checked systematically, but donors' levels deeper than 0.1 eV were 0.4 eV from measured ones on average, and anion vacancies' 0.2 eV."}}, "run_times": {"this_property": ["Our DFT code, r²SCAN DFPT permittivity and Born charges with their ground state (78 atoms, 20 k-points, further k-points of its own for the field's response): 69 s on 16 vCPUs (Intel Xeon).", "Our DFT code, RPA@r²SCAN dielectric matrix at one q-point with its ground state (78 atoms, 1 k-point, 2,936 empty bands, 100 eV screening cutoff): 2.6 min on 16 vCPUs (Intel Xeon).", "Our DFT code, DD-RSH-CAM single point (78 atoms, 10 k-points): 2.5 min on 32 vCPUs (Intel Xeon).", "Our DFT code, DD-RSH-CAM's screened stand-in single point with band energies (78 atoms, 10 k-points, bands at 2 k-points): 3.4 min on 32 vCPUs (Intel Xeon).", "Our DFT code, r²SCAN single point, 2 runs (78 atoms): 8 s (20 k-points) and 20 s (60 k-points) on 16 vCPUs (AMD EPYC).", "Our DFT code, r²SCAN single point with band energies, 3 runs (78 atoms): from 20 s (20 k-points, bands at 30 k-points) to 32 s (32 k-points, bands at 4 k-points) on 16 vCPUs, summing to 73 s.", "Our DFT code, HSE06 single point with band energies (78 atoms, 10 k-points, bands at 2 k-points): 2.5 min on 32 vCPUs (AMD EPYC).", "Our DFT code, r²SCAN DFPT Γ-point phonons, permittivity and Born charges with their ground state (78 atoms, 20 k-points, further k-points of its own for the field's response): 4.6 min on 16 vCPUs (AMD EPYC).", "pydefect, finite-size charge corrections, 12 runs: 3 s each on 4 vCPUs, summing to 36 s.", "Its runs, timed or not, include those on the perfect crystal, and the semilocal search for the defect's structures."]}}